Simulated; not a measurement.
{"formula": "Ni2Rh7Ir2", "space_group": "P-1", "property": "magnetic ground state among collinear orders", "method": {"name": "r²SCAN", "program": "dft", "known_error": "On metals of V to Ni other than oxides and halides in our tests, it told rightly whether a magnet has a net moment or is an antiferromagnet in 82 of 96, made strong magnets' net moments 14% too large on average, and gave moments to 13 of 22 that have no magnetic order. Its competing phases and elements may have used any of our builds. Put on one zero, their energies agreed within 0.13 meV per atom in nine of ten, but about one magnetic run in fifty ended in another state."}, "notes": ["The moments are spins alone, and a site's is that within a sphere whose radius is about 0.4 of its atom's shortest bond.", "A label such as Rh1 counts that element's sites, in the structure's order.", "The values with spin–orbit coupling rest on a further run, with no atom moved and the spins started along c. All the others leave it out.", "Moments that are too large can reverse the polarisation's sign, as they do in iron.", "In our tests r²SCAN made most magnetic metals' net moments too large, a few by over half. A weak moment can be several times too large, and even a large one may not be real."], "caution": "Some of these results are doubtful; see the notes after them.", "structure": {"cell": {"a": 4.602, "b": 5.954, "c": 5.953, "alpha": 107.24, "beta": 97.56, "gamma": 104.99}, "sites": [["Ni", "2i", 0.089, 0.3658, 0.8244], ["Rh", "1a", 0, 0, 0], ["Rh", "2i", 0.1804, 0.7237, 0.6374], ["Rh", "2i", 0.2703, 0.0935, 0.4583], ["Rh", "2i", 0.4533, 0.8117, 0.091], ["Ir", "2i", 0.3658, 0.4563, 0.2732]], "relaxed_in": "r²SCAN", "starting_structure": "a calculated one from the Alexandria database"}, "values": {"magnetic_order": "ferromagnetic", "kind_of_order_is_decided_in_this_method": false, "net_moment_μB_per_formula_unit": 2.59, "magnetisation_T": 0.21, "site_moments_μB": {"Ni": 0.69, "Rh1": 0.2, "Rh2": 0.12, "Rh3": 0.18, "Rh4": 0.19, "Ir": 0.09}, "spin_polarisation_at_fermi_level_percent": -1, "with_spin_orbit": {"sizes_of_spin_moments_μB": {"Ni": 0.7, "Rh": 0.18}, "net_spin_moment_μB_per_formula_unit": 2.67}, "without_it_on_the_same_k_points": {"sizes_of_spin_moments_μB": {"Ni": 0.71, "Rh": 0.18}, "net_spin_moment_μB_per_formula_unit": 2.7}, "list_of_orders": [{"order": "parallel spins", "energy_meV_per_magnetic_atom": 0}, {"order": "spins opposed in none of the Ni–Ni pairs at 2.60 Å, none at 3.75 Å, all at 4.65 Å and all at 4.68 Å", "energy_meV_per_magnetic_atom": 3.0}, {"order": "spins opposed in none of the Ni–Ni pairs at 2.60 Å, none at 3.75 Å, all at 4.65 Å and none at 4.68 Å (no moment on Rh)", "energy_meV_per_magnetic_atom": 4.7}, {"order": "spins opposed in none of the Ni–Ni pairs at 2.60 Å, all at 3.75 Å, none at 4.65 Å and none at 4.68 Å", "energy_meV_per_magnetic_atom": 9.7}, {"order": "spins opposed in all of the Ni–Ni pairs at 2.60 Å, all at 3.75 Å, all at 4.65 Å and none at 4.68 Å (0.5 μB on Ni and 0.1 μB on Rh)", "energy_meV_per_magnetic_atom": 14.2}]}, "ground_state": {"method": "r²SCAN", "program": "dft", "energy_above_hull_meV_per_atom": 32}, "notes_on_the_results": {"notes": ["By their coarse meshes of k-points, the list's energies can be several meV off.", "The polarisation is averaged over about 0.1 eV, and is negative since it favours the minority spin.", "The magnetic order is undecided, since the lowest states are too close to rank with confidence. One of them has opposed spins and no net moment, and the values are for another.", "This is the lowest state found from 18 collinear starts. The list's distances and energies, per Ni, are from rougher runs with fewer k-points, on the structure relaxed from parallel spins. With the two compared states relaxed and with the full k-points, the best other state lies 3.3 meV per Ni higher. The list leaves out further states, from +10.7 up."]}}